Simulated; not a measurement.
{"formula": "TaCo2Rh", "space_group": "P4/mmm", "property": "orbital make-up of the electronic states", "method": {"name": "r²SCAN, with Löwdin's projections of the states", "program": "our DFT code", "known_error": "In our tests on 61 crystals, our DFT code and VASP agreed within 0.05 eV on a centre and 1 point on a share nine times in ten, but another choice of orbitals often changes a share by 10 to 60% of itself, and typically moves a centre by 0.1 eV, or by 0.3 for an early metal's d and 0.7 for a metal's p."}, "notes": ["Our DFT code projects the states on free atoms' orbitals, made orthogonal by Löwdin's method, and our own script averages over energy, so counts and shares are approximate.", "A shell's centre is the mean energy of the middle 80% of its filled states, over all its element's atoms, and its marks are the means around their 10% and 90% points. Its count includes its share of the bonds, so a formally empty shell has one too.", "Energies are from the Fermi level, and states are counted down to −12 eV, or −17 for Ta 5d. A shell may have gaps between its marks, so its centre is a mean and needn't be a level. Weight in a distant band can pull a mark far out, and the centre too.", "Densities of states are of both spins, and are converged to about 5%, except beside narrow peaks and in dips. Those at the Fermi level are averaged over about 0.1 eV, so beside a steep edge they take in its tail.", "The rest of the states lies in shells that aren't named, such as most elements' outer s, or in no orbital, as between the atoms. Most metals' empty p shells aren't projected on, so their neighbours' counts and shares take in part of that weight.", "These states are calculated without spin–orbit coupling, which would split Ta 5d.", "The remaining notes are on the crystal's structure and ground state.", "r²SCAN puts the magnetic metals Cr, Fe and Co too low in energy beside many of their compounds, so one that has been made can seem unstable, most of all where that element is among its competing phases.", "r²SCAN can give a metal moments that are too large, or that the real one lacks, and can choose the wrong order."], "values": {"filled_shells": {"Ta 5d": {"electrons_per_atom": 4.0, "centre_eV": -3.36, "lower_mark_eV": -5.5, "upper_mark_eV": -1.1}, "Co 3d": {"electrons_per_atom": 7.8, "centre_eV": -2.05, "lower_mark_eV": -4.2, "upper_mark_eV": -0.6}, "Rh 4d": {"electrons_per_atom": 8.3, "centre_eV": -3.32, "lower_mark_eV": -5.3, "upper_mark_eV": -1.0}}, "states_at_the_fermi_level_per_eV_per_atom": 0.68, "mean_states_per_eV_per_atom_in_ranges_from_the_fermi_level": {"−1.5 to 0 eV": 1.4, "−0.3 to 0 eV": 0.87, "0 to 0.3 eV": 0.43, "0 to 1.5 eV": 0.62}, "shares_at_the_fermi_level_percent": {"Co 3d": 75, "Rh 4d": 10, "Ta 5d": 6, "the rest": 8}, "states_at_the_fermi_level_per_eV_per_atom_of_its_element": {"Ta 5d": 0.17, "Co 3d": 1.01, "Rh 4d": 0.28}}, "structure": {"cell": {"a": 3.701, "c": 3.782}, "sites": [["Ta", "1a", 0, 0, 0], ["Co", "2e", 0, 0.5, 0.5], ["Rh", "1c", 0.5, 0.5, 0]], "relaxed_in": "r²SCAN", "starting_structure": "a calculated one from the Alexandria database"}, "ground_state": {"method": "r²SCAN", "program": "our DFT code", "energy_above_hull_meV_per_atom": 27, "magnetic_order": "ferromagnetic"}, "notes_on_the_results": {"notes": ["Within 1.5 eV of the Fermi level the density of states, per eV and atom and averaged over about 0.1 eV, is highest (2.03) at −1.35 eV. Within 1.5 eV of the Fermi level it is lowest (0.26) at +0.45 eV."]}, "run_times": {"this_property": ["Our DFT code, r²SCAN single point with density of states (4 atoms, 900 k-points, 5,508-point k-mesh for the density of states, spin-polarised): 1.7 min on 4 vCPUs (AMD EPYC)."]}}